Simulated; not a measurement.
{"material": "amorphous Nb₀.₈Ga₀.₂O₂.₃ on Si", "family": "amorphous insulators on silicon, germanium and other cubic channels", "design": {"channel": "Si", "host": "Nb", "guest": "Ga", "share": 0.2, "nitrogen": 0}, "what": "one periodic stack of amorphous Nb₀.₈Ga₀.₂O₂.₃ and Si(001), with two interfaces", "formula": "Ga7Nb27O94Si88", "method": "A stack is periodic, with two abrupt interfaces on Si(001), and has no native oxide, interlayer, hydrogen or fixed charge. The insulator has just enough extra anions to take the electrons of the faces' cut bonds. The insulator was melted and quenched between the faces by the learned potential PET-MAD, with every mass set to 25 u, under restraints that keep the channel whole, its back bonds free of anions, the anions apart and the film unpolarised. Then r²SCAN relaxed it for up to about eight steps at one k-point, with the channel's inner planes held, and lined up the two sides by the potentials at their atoms. The insulator's edges are medians over 6 cells of the glass alone, which PET-MAD quenched and r²SCAN relaxed. They are from PBE0 with 1/ε∞ of exact exchange, in one snapshot of PET-MAD's zero-point and 300 K vibrations. The channel's edges are HSE06's at r²SCAN's lattice, with the valence edge raised as spin–orbit coupling raises r²SCAN's. The code is our DFT code, but for the channel's lattice and spin–orbit shift and the glass's ε∞, which are VASP's.", "check_against_measurements": {"summary": "This method failed its check, against internal photoemission from one group on 12 channels and photoemission from seven groups on silicon. Between channels, a change in the insulator's conduction edge over the channel's valence edge was 0.68 eV off (root mean square), where 0.5 was allowed and predicting no change gives 0.70. A change of insulator was 0.69 eV off for electrons, against 0.64, and 0.87 for holes, against 0.92. Without silica, both were about twice as far off as predicting no change. Against internal photoemission, the conduction edges of insulators other than silica lay 0.5 eV too low on silicon, on average, and 0.5 eV too high on germanium. Barriers for holes were 0.7 eV too high on average, and Al₂O₃'s and HfO₂'s on silicon 0.9 to 2.3 eV too high. Nine of the alloy channels weren't compared, SiGe among them. The channel's gap, which the barrier for electrons subtracts, is unchecked, as are the density, the permittivity and the bonds.", "properties": {}}, "caveats": ["The potential feels no long-range field, and it sets where the ions near the interface end up, and so the interface's dipole. Melting eight pairs again in r²SCAN moved their mean barriers by up to 0.7 eV, and the standard errors leave that out.", "A stack has a gap if r²SCAN gives it over 0.3 eV at its one k-point. The others are averaged in, and the mean is unsound if they are the majority.", "By our own rule, a cell is partly crystallised if its cations' strongest Bragg peak is over half a perfect crystal's. Glassy ones have 0.15 to 0.4 of it, and some lie between.", "The hybrid's gaps of these glasses can miss those of real films by about 2 eV either way. Silica's is 9.9 eV against a measured 8.9 (Afanas'ev and Stesmans, 2000)."], "this_stack": {"electron_barrier_ev": 0.657, "hole_barrier_ev": 3.823, "r2scan_gap_at_one_k_point_ev": 0.674}, "mean_of_all_stacks": {"electron_barrier_ev": 0.41, "hole_barrier_ev": 4.07, "percent_with_a_gap": 50.0}, "partly_crystallised": false, "strongest_bragg_peak_of_the_cations": 0.212, "mean_atom_of_the_channel_faces": {"bonds_to_insulator_anions": 2.0, "bonds_to_insulator_cations": 0.0, "bonds_along_the_face": 0.0, "share_with_under_four_bonds": 0.0}, "largest_force_left_ev_angstrom": 0.1, "quench_ps": 14.4, "structure_from_learned_potential": {"lattice_angstrom": [[10.88, 0.0, 0.0], [0.0, 10.88, 0.0], [0.0, 0.0, 35.203]], "sites_fractional": [["Si", 0.0115, 0.0414, 0.3915], ["Si", 0.2362, 0.2327, 0.3838], ["Si", 0.0235, 0.5235, 0.381], ["Si", 0.2202, 0.7349, 0.3852], ["Si", 0.5165, 0.0186, 0.3875], ["Si", 0.7107, 0.2329, 0.3861], ["Si", 0.5092, 0.524, 0.3861], ["Si", 0.7316, 0.718, 0.3909], ["Si", 0.1308, 0.3769, 0.346], ["Si", 0.3769, 0.1215, 0.347], ["Si", 0.1113, 0.8841, 0.3511], ["Si", 0.3695, 0.6322, 0.3478], ["Si", 0.6121, 0.377, 0.3476], ["Si", 0.8678, 0.1332, 0.35], ["Si", 0.6308, 0.8734, 0.352], ["Si", 0.8706, 0.6251, 0.3472], ["Si", 0.9978, 0.2517, 0.3097], ["Si", 0.2461, 0.9968, 0.3102], ["Si", 0.9969, 0.7537, 0.31], ["Si", 0.254, 0.5023, 0.3082], ["Si", 0.4962, 0.2491, 0.3083], ["Si", 0.7514, 0.9988, 0.311], ["Si", 0.5023, 0.7545, 0.3105], ["Si", 0.7472, 0.4966, 0.3094], ["Si", 0.125, 0.125, 0.2704], ["Si", 0.375, 0.375, 0.2704], ["Si", 0.125, 0.625, 0.2704], ["Si", 0.375, 0.875, 0.2704], ["Si", 0.625, 0.125, 0.2704], ["Si", 0.875, 0.375, 0.2704], ["Si", 0.625, 0.625, 0.2704], ["Si", 0.875, 0.875, 0.2704], ["Si", 0.0, 0.0, 0.2318], ["Si", 0.25, 0.25, 0.2318], ["Si", 0.0, 0.5, 0.2318], ["Si", 0.25, 0.75, 0.2318], ["Si", 0.5, 0.0, 0.2318], ["Si", 0.75, 0.25, 0.2318], ["Si", 0.5, 0.5, 0.2318], ["Si", 0.75, 0.75, 0.2318], ["Si", 0.125, 0.375, 0.1932], ["Si", 0.375, 0.125, 0.1932], ["Si", 0.125, 0.875, 0.1932], ["Si", 0.375, 0.625, 0.1932], ["Si", 0.625, 0.375, 0.1932], ["Si", 0.875, 0.125, 0.1932], ["Si", 0.625, 0.875, 0.1932], ["Si", 0.875, 0.625, 0.1932], ["Si", 0.0, 0.25, 0.1545], ["Si", 0.25, 0.0, 0.1545], ["Si", 0.0, 0.75, 0.1545], ["Si", 0.25, 0.5, 0.1545], ["Si", 0.5, 0.25, 0.1545], ["Si", 0.75, 0.0, 0.1545], ["Si", 0.5, 0.75, 0.1545], ["Si", 0.75, 0.5, 0.1545], ["Si", 0.125, 0.125, 0.1159], ["Si", 0.375, 0.375, 0.1159], ["Si", 0.125, 0.625, 0.1159], ["Si", 0.375, 0.875, 0.1159], ["Si", 0.625, 0.125, 0.1159], ["Si", 0.875, 0.375, 0.1159], ["Si", 0.625, 0.625, 0.1159], ["Si", 0.875, 0.875, 0.1159], ["Si", 0.9989, 0.003, 0.0777], ["Si", 0.246, 0.2562, 0.0773], ["Si", 0.0012, 0.5004, 0.0756], ["Si", 0.2503, 0.7499, 0.0774], ["Si", 0.4993, 0.0024, 0.0766], ["Si", 0.7494, 0.2503, 0.0766], ["Si", 0.5003, 0.4991, 0.078], ["Si", 0.7528, 0.7483, 0.0774], ["Si", 0.1283, 0.3819, 0.0352], ["Si", 0.3742, 0.1347, 0.0398], ["Si", 0.1285, 0.8799, 0.0404], ["Si", 0.3765, 0.6249, 0.0399], ["Si", 0.6246, 0.3756, 0.0386], ["Si", 0.8792, 0.1326, 0.0378], ["Si", 0.626, 0.8739, 0.0396], ["Si", 0.881, 0.6283, 0.0368], ["Si", 0.025, 0.2338, 0.997], ["Si", 0.2313, 0.0269, 0.0034], ["Si", 0.9892, 0.7802, 0.0003], ["Si", 0.2748, 0.4929, 0.9971], ["Si", 0.4736, 0.2795, 0.9999], ["Si", 0.7749, 0.9795, 0.0043], ["Si", 0.5215, 0.7263, 0.0021], ["Si", 0.7309, 0.52, 0.0016], ["O", 0.1747, 0.3905, 0.9017], ["O", 0.3308, 0.488, 0.8011], ["O", 0.1604, 0.624, 0.7114], ["O", 0.1734, 0.9797, 0.4686], ["Nb", 0.3741, 0.0264, 0.5435], ["O", 0.2429, 0.2624, 0.8367], ["O", 0.6926, 0.3563, 0.8162], ["O", 0.366, 0.8051, 0.5012], ["Ga", 0.4763, 0.7557, 0.541], ["O", 0.6157, 0.1255, 0.4002], ["O", 0.041, 0.7545, 0.9576], ["O", 0.7362, 0.9415, 0.5721], ["O", 0.8796, 0.881, 0.9919], ["O", 0.8522, 0.7126, 0.532], ["Nb", 0.6181, 0.8777, 0.7544], ["O", 0.4944, 0.9824, 0.9147], ["O", 0.477, 0.7979, 0.7434], ["Nb", 0.0065, 0.579, 0.6958], ["Nb", 0.1373, 0.8865, 0.5974], ["Nb", 0.922, 0.7698, 0.9139], ["Nb", 0.3277, 0.9066, 0.4614], ["O", 0.2017, 0.5094, 0.4578], ["Nb", 0.7599, 0.5314, 0.91], ["O", 0.7606, 0.8802, 0.4939], ["Nb", 0.4494, 0.1544, 0.7842], ["O", 0.101, 0.4821, 0.8345], ["O", 0.9106, 0.495, 0.7314], ["O", 0.8533, 0.5393, 0.8058], ["O", 0.804, 0.2662, 0.7523], ["O", 0.1691, 0.3652, 0.5776], ["O", 0.4506, 0.3809, 0.8609], ["O", 0.3644, 0.1784, 0.5664], ["O", 0.7159, 0.8322, 0.7131], ["Nb", 0.8502, 0.8937, 0.5427], ["O", 0.2696, 0.793, 0.8122], ["Nb", 0.3261, 0.4135, 0.4576], ["O", 0.1314, 0.9742, 0.8355], ["O", 0.9882, 0.2774, 0.9538], ["O", 0.7502, 0.3054, 0.4256], ["Nb", 0.328, 0.7124, 0.718], ["O", 0.3756, 0.3847, 0.9858], ["O", 0.1642, 0.1902, 0.5101], ["Ga", 0.261, 0.2879, 0.5414], ["O", 0.9778, 0.8697, 0.584], ["O", 0.125, 0.1247, 0.9907], ["Nb", 0.9347, 0.1457, 0.7527], ["O", 0.6691, 0.1577, 0.8868], ["O", 0.9944, 0.2255, 0.7982], ["O", 0.3999, 0.5686, 0.7322], ["O", 0.7189, 0.031, 0.964], ["O", 0.5936, 0.6912, 0.5082], ["O", 0.4589, 0.4801, 0.4274], ["O", 0.9658, 0.0419, 0.4353], ["O", 0.5542, 0.0406, 0.7578], ["Nb", 0.7487, 0.7089, 0.4892], ["O", 0.9919, 0.814, 0.7484], ["Nb", 0.6271, 0.6959, 0.8405], ["O", 0.0708, 0.0319, 0.7711], ["O", 0.0339, 0.7336, 0.8125], ["O", 0.1302, 0.1332, 0.3941], ["Ga", 0.3803, 0.878, 0.9363], ["Nb", 0.7835, 0.4302, 0.7683], ["O", 0.6197, 0.6194, 0.3954], ["O", 0.2865, 0.2776, 0.4251], ["O", 0.2985, 0.5898, 0.8747], ["O", 0.2938, 0.9778, 0.9659], ["Ga", 0.4775, 0.4848, 0.7705], ["O", 0.2992, 0.5029, 0.6353], ["O", 0.4391, 0.6567, 0.5793], ["O", 0.4486, 0.9604, 0.4241], ["Nb", 0.1731, 0.3966, 0.6289], ["O", 0.2757, 0.7991, 0.9044], ["Nb", 0.8929, 0.869, 0.7111], ["O", 0.1156, 0.6318, 0.3946], ["Nb", 0.6011, 0.3027, 0.8562], ["Ga", 0.2019, 0.6442, 0.9167], ["O", 0.7716, 0.4622, 0.961], ["Nb", 0.1321, 0.8623, 0.7876], ["Nb", 0.9795, 0.5989, 0.8388], ["O", 0.04, 0.1921, 0.8704], ["O", 0.4652, 0.3114, 0.7667], ["O", 0.4876, 0.9165, 0.5609], ["O", 0.0171, 0.2014, 0.7102], ["O", 0.0569, 0.6687, 0.8889], ["O", 0.5153, 0.1575, 0.832], ["O", 0.6207, 0.6179, 0.9938], ["O", 0.8887, 0.9204, 0.903], ["O", 0.6209, 0.6092, 0.8883], ["O", 0.7991, 0.5163, 0.4816], ["Nb", 0.28, 0.4315, 0.846], ["O", 0.4977, 0.7928, 0.8541], ["O", 0.2299, 0.8394, 0.7426], ["Nb", 0.0633, 0.1304, 0.6602], ["O", 0.6842, 0.8117, 0.7992], ["O", 0.3549, 0.3742, 0.5083], ["O", 0.2737, 0.7863, 0.4249], ["O", 0.643, 0.4861, 0.7489], ["O", 0.0354, 0.4792, 0.6528], ["O", 0.8299, 0.6759, 0.8678], ["O", 0.7984, 0.6832, 0.9397], ["Nb", 0.6046, 0.0956, 0.9302], ["O", 0.9211, 0.7173, 0.6802], ["O", 0.9652, 0.9825, 0.6796], ["O", 0.2244, 0.5669, 0.961], ["O", 0.1953, 0.7352, 0.6099], ["O", 0.8308, 0.0083, 0.7465], ["O", 0.47, 0.7682, 0.962], ["O", 0.1999, 0.2544, 0.6569], ["O", 0.6733, 0.3836, 0.8983], ["O", 0.5257, 0.2142, 0.9606], ["O", 0.9729, 0.1995, 0.6267], ["Ga", 0.3461, 0.6612, 0.6204], ["O", 0.3971, 0.0495, 0.4926], ["Nb", 0.026, 0.3232, 0.9022], ["Nb", 0.1312, 0.136, 0.8195], ["Nb", 0.8661, 0.3881, 0.4554], ["O", 0.7816, 0.7318, 0.4338], ["O", 0.5559, 0.5848, 0.8103], ["O", 0.1635, 0.0029, 0.6354], ["O", 0.9667, 0.4565, 0.419], ["Ga", 0.3341, 0.7495, 0.8567], ["O", 0.9574, 0.0283, 0.5209], ["Nb", 0.0462, 0.1008, 0.4839], ["O", 0.2203, 0.9481, 0.5549], ["O", 0.9513, 0.2632, 0.4792], ["O", 0.3663, 0.7352, 0.668], ["O", 0.9114, 0.4559, 0.8878], ["O", 0.2888, 0.103, 0.787]]}, "structure_after_r2scan": {"lattice_angstrom": [[10.88, 0.0, 0.0], [0.0, 10.88, 0.0], [0.0, 0.0, 35.203]], "sites_fractional": [["Si", 0.0156, 0.0354, 0.39], ["Si", 0.2373, 0.2287, 0.383], ["Si", 0.0269, 0.5187, 0.3802], ["Si", 0.2237, 0.728, 0.3847], ["Si", 0.5186, 0.0153, 0.3857], ["Si", 0.7126, 0.2282, 0.3851], ["Si", 0.5111, 0.5221, 0.3856], ["Si", 0.7344, 0.7141, 0.3898], ["Si", 0.1336, 0.3738, 0.3454], ["Si", 0.3773, 0.1184, 0.3464], ["Si", 0.116, 0.8802, 0.3513], ["Si", 0.3718, 0.6288, 0.3472], ["Si", 0.6141, 0.3748, 0.3477], ["Si", 0.8701, 0.1293, 0.3498], ["Si", 0.6337, 0.8704, 0.3517], ["Si", 0.8729, 0.6213, 0.3471], ["Si", 0.998, 0.2505, 0.3094], ["Si", 0.2459, 0.9954, 0.3096], ["Si", 0.9978, 0.7527, 0.3099], ["Si", 0.2541, 0.5015, 0.3077], ["Si", 0.4962, 0.2486, 0.3082], ["Si", 0.7513, 0.9979, 0.3104], ["Si", 0.503, 0.7536, 0.3102], ["Si", 0.7471, 0.4957, 0.3091], ["Si", 0.125, 0.125, 0.2704], ["Si", 0.375, 0.375, 0.2704], ["Si", 0.125, 0.625, 0.2704], ["Si", 0.375, 0.875, 0.2704], ["Si", 0.625, 0.125, 0.2704], ["Si", 0.875, 0.375, 0.2704], ["Si", 0.625, 0.625, 0.2704], ["Si", 0.875, 0.875, 0.2704], ["Si", 0.0, 0.0, 0.2318], ["Si", 0.25, 0.25, 0.2318], ["Si", 0.0, 0.5, 0.2318], ["Si", 0.25, 0.75, 0.2318], ["Si", 0.5, 0.0, 0.2318], ["Si", 0.75, 0.25, 0.2318], ["Si", 0.5, 0.5, 0.2318], ["Si", 0.75, 0.75, 0.2318], ["Si", 0.125, 0.375, 0.1932], ["Si", 0.375, 0.125, 0.1932], ["Si", 0.125, 0.875, 0.1932], ["Si", 0.375, 0.625, 0.1932], ["Si", 0.625, 0.375, 0.1932], ["Si", 0.875, 0.125, 0.1932], ["Si", 0.625, 0.875, 0.1932], ["Si", 0.875, 0.625, 0.1932], ["Si", 0.0, 0.25, 0.1545], ["Si", 0.25, 0.0, 0.1545], ["Si", 0.0, 0.75, 0.1545], ["Si", 0.25, 0.5, 0.1545], ["Si", 0.5, 0.25, 0.1545], ["Si", 0.75, 0.0, 0.1545], ["Si", 0.5, 0.75, 0.1545], ["Si", 0.75, 0.5, 0.1545], ["Si", 0.125, 0.125, 0.1159], ["Si", 0.375, 0.375, 0.1159], ["Si", 0.125, 0.625, 0.1159], ["Si", 0.375, 0.875, 0.1159], ["Si", 0.625, 0.125, 0.1159], ["Si", 0.875, 0.375, 0.1159], ["Si", 0.625, 0.625, 0.1159], ["Si", 0.875, 0.875, 0.1159], ["Si", 0.9972, 0.0045, 0.0777], ["Si", 0.2487, 0.2521, 0.0767], ["Si", 0.0017, 0.4991, 0.0755], ["Si", 0.2515, 0.7483, 0.0776], ["Si", 0.5003, 0.0007, 0.0769], ["Si", 0.7499, 0.2498, 0.0765], ["Si", 0.4999, 0.499, 0.078], ["Si", 0.7553, 0.7448, 0.0772], ["Si", 0.1277, 0.3781, 0.0355], ["Si", 0.3756, 0.1275, 0.0383], ["Si", 0.127, 0.8786, 0.0418], ["Si", 0.3764, 0.6234, 0.0392], ["Si", 0.6235, 0.3741, 0.0387], ["Si", 0.876, 0.1312, 0.0363], ["Si", 0.626, 0.8701, 0.0406], ["Si", 0.8812, 0.6232, 0.0352], ["Si", 0.0266, 0.2306, 0.9969], ["Si", 0.2282, 0.0194, 0.0031], ["Si", 0.9891, 0.7811, 0.0017], ["Si", 0.275, 0.4859, 0.9983], ["Si", 0.4747, 0.2767, 0.0004], ["Si", 0.7722, 0.9732, 0.0046], ["Si", 0.5248, 0.7241, 0.0026], ["Si", 0.7279, 0.5155, 0.0005], ["O", 0.2075, 0.3594, 0.9014], ["O", 0.3705, 0.4627, 0.8032], ["O", 0.1913, 0.5938, 0.7121], ["O", 0.1842, 0.9688, 0.4658], ["Nb", 0.393, 0.9971, 0.5423], ["O", 0.2675, 0.2383, 0.8339], ["O", 0.7219, 0.3023, 0.8074], ["O", 0.373, 0.7977, 0.5021], ["Ga", 0.4857, 0.7327, 0.539], ["O", 0.6158, 0.1228, 0.3994], ["O", 0.0524, 0.762, 0.9597], ["O", 0.7589, 0.9319, 0.5733], ["O", 0.8776, 0.8771, 0.9909], ["O", 0.8626, 0.6983, 0.5287], ["Nb", 0.6506, 0.8591, 0.7522], ["O", 0.4791, 0.986, 0.9156], ["O", 0.5073, 0.7805, 0.7395], ["Nb", 0.0378, 0.559, 0.6946], ["Nb", 0.1466, 0.8537, 0.5979], ["Nb", 0.9558, 0.7544, 0.9135], ["Nb", 0.3367, 0.8951, 0.4599], ["O", 0.2062, 0.4945, 0.4603], ["Nb", 0.7781, 0.5132, 0.9087], ["O", 0.7551, 0.866, 0.4951], ["Nb", 0.466, 0.1304, 0.7799], ["O", 0.135, 0.4572, 0.8353], ["O", 0.9364, 0.4744, 0.7283], ["O", 0.894, 0.4838, 0.8039], ["O", 0.8415, 0.2318, 0.7418], ["O", 0.1926, 0.332, 0.5776], ["O", 0.4842, 0.3462, 0.8616], ["O", 0.383, 0.1501, 0.5647], ["O", 0.7453, 0.7935, 0.7118], ["Nb", 0.8591, 0.8792, 0.5401], ["O", 0.2925, 0.7618, 0.8142], ["Nb", 0.3341, 0.403, 0.4575], ["O", 0.1624, 0.9514, 0.8347], ["O", 0.9992, 0.2703, 0.952], ["O", 0.7552, 0.2977, 0.4249], ["Nb", 0.3583, 0.6876, 0.7183], ["O", 0.3766, 0.3804, 0.9857], ["O", 0.1732, 0.171, 0.5091], ["Ga", 0.2813, 0.2595, 0.5389], ["O", 0.9935, 0.8388, 0.5795], ["O", 0.1259, 0.1216, 0.9911], ["Nb", 0.9619, 0.1026, 0.7471], ["O", 0.6747, 0.135, 0.8867], ["O", 0.0133, 0.1902, 0.7927], ["O", 0.4329, 0.5471, 0.7334], ["O", 0.7094, 0.0167, 0.9638], ["O", 0.5991, 0.6661, 0.5061], ["O", 0.4605, 0.4784, 0.427], ["O", 0.9712, 0.0243, 0.4341], ["O", 0.5736, 0.0179, 0.7542], ["Nb", 0.7543, 0.6925, 0.4873], ["O", 0.0093, 0.7749, 0.7486], ["Nb", 0.6609, 0.6674, 0.8399], ["O", 0.0853, 0.9904, 0.7716], ["O", 0.0552, 0.7008, 0.8128], ["O", 0.1277, 0.1351, 0.3954], ["Ga", 0.3743, 0.8723, 0.9375], ["Nb", 0.8154, 0.3884, 0.7642], ["O", 0.6196, 0.6194, 0.3956], ["O", 0.294, 0.2716, 0.4237], ["O", 0.3286, 0.5618, 0.8756], ["O", 0.2702, 0.9632, 0.9635], ["Ga", 0.5123, 0.4572, 0.77], ["O", 0.3169, 0.4699, 0.6334], ["O", 0.4465, 0.6371, 0.578], ["O", 0.4517, 0.9551, 0.4225], ["Nb", 0.1951, 0.3568, 0.6287], ["O", 0.2949, 0.7754, 0.9032], ["Nb", 0.9173, 0.8391, 0.7117], ["O", 0.1182, 0.6264, 0.3951], ["Nb", 0.6337, 0.2682, 0.8511], ["Ga", 0.2261, 0.6184, 0.9148], ["O", 0.7602, 0.4494, 0.9592], ["Nb", 0.1557, 0.8274, 0.7893], ["Nb", 0.0036, 0.5597, 0.8387], ["O", 0.0617, 0.1766, 0.8668], ["O", 0.4867, 0.2874, 0.763], ["O", 0.5129, 0.892, 0.5585], ["O", 0.0772, 0.183, 0.7145], ["O", 0.0798, 0.6494, 0.8877], ["O", 0.5317, 0.1289, 0.8271], ["O", 0.6258, 0.6199, 0.9908], ["O", 0.9085, 0.8936, 0.8954], ["O", 0.636, 0.5817, 0.8899], ["O", 0.8067, 0.5039, 0.4806], ["Nb", 0.3167, 0.4002, 0.847], ["O", 0.5279, 0.7619, 0.8533], ["O", 0.2522, 0.807, 0.7439], ["Nb", 0.1093, 0.1153, 0.6648], ["O", 0.7015, 0.7863, 0.7973], ["O", 0.3709, 0.3539, 0.5071], ["O", 0.2834, 0.772, 0.4248], ["O", 0.6755, 0.4517, 0.7465], ["O", 0.0672, 0.4552, 0.6533], ["O", 0.8398, 0.6421, 0.8621], ["O", 0.8316, 0.6615, 0.9362], ["Nb", 0.5984, 0.0891, 0.931], ["O", 0.9634, 0.7048, 0.6766], ["O", 0.9864, 0.9868, 0.6927], ["O", 0.2198, 0.5528, 0.9609], ["O", 0.2039, 0.7026, 0.6114], ["O", 0.8389, 0.9704, 0.7489], ["O", 0.4741, 0.773, 0.963], ["O", 0.2527, 0.2185, 0.6569], ["O", 0.7298, 0.3609, 0.8844], ["O", 0.5309, 0.2162, 0.9604], ["O", 0.0283, 0.2093, 0.6334], ["Ga", 0.3568, 0.6303, 0.6198], ["O", 0.4077, 0.0354, 0.492], ["Nb", 0.0534, 0.3041, 0.9011], ["Nb", 0.1511, 0.1112, 0.8174], ["Nb", 0.8741, 0.3763, 0.4542], ["O", 0.7882, 0.7256, 0.4329], ["O", 0.6004, 0.5469, 0.8105], ["O", 0.1583, 0.965, 0.6388], ["O", 0.972, 0.4481, 0.418], ["Ga", 0.3661, 0.7221, 0.858], ["O", 0.9683, 0.0092, 0.5181], ["Nb", 0.0538, 0.0878, 0.4812], ["O", 0.2408, 0.9222, 0.5593], ["O", 0.9613, 0.2484, 0.4767], ["O", 0.3853, 0.7044, 0.6674], ["O", 0.9495, 0.4443, 0.8883], ["O", 0.3016, 0.0839, 0.7821]]}, "definitions": "The barrier for holes is the channel's valence edge less the insulator's, and that for electrons is the insulator's conduction edge less the channel's. By our own rule, the glass's valence edge passes over one filled level for every 20 anions, which in oxides usually puts it 0.2 to 0.7 eV under the highest, and with nitrogen can put it further. Its conduction edge passes over up to as many empty levels that are spread over fewer than ten atoms.", "run_times": ["r²SCAN and HSE06 on the channel's crystal in our DFT code (8 atoms): 26 s on 16 vCPUs (Intel Xeon).", "melt, quench and vibrations of the glass with PET-MAD, 6 runs (99 atoms): 1,712 to 1,786 s each on 4 vCPUs (AMD EPYC).", "r²SCAN relaxation of the glass in our DFT code, 6 runs (99 atoms): 192 to 906 s each on 16 vCPUs (AMD EPYC, Intel Xeon).", "levels of the glass in our DFT code, once with HSE06 and twice with dielectric-dependent PBE0, 6 runs (99 atoms): 352 to 685 s each on 16 vCPUs (AMD EPYC, Intel Xeon).", "melt and quench of the insulator on the channel with PET-MAD, 10 runs (216 atoms): 612 to 1,655 s each on 16 vCPUs (AMD EPYC, Intel Xeon).", "r²SCAN relaxation of the stack in our DFT code, 10 runs (216 atoms): 164 to 648 s each on 16 vCPUs (AMD EPYC, Intel Xeon)."]}